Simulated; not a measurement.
{"formula": "Rb3KCd2H8", "space_group": "P-3m1", "property": "band gap", "method": {"name": "HSE06, without phonons or spin–orbit coupling, but for the values that name the coupling", "program": "dft", "known_error": "In our tests on crystals other than halides to which it gave 4 to 6 eV, HSE06 missed 14 measured band gaps by 0.4 eV on average, nearly always too narrow, and 28 edges of absorption by as much, either way."}, "values": {"band_gap_eV": 4.76, "gap_type": "indirect", "valence_top_at": "Γ", "conduction_bottom_at": "M", "least_direct_gap_eV": 5.07, "least_direct_gap_at": "M", "band_gap_with_spin_orbit_eV": 4.76}, "structure": {"cell": {"a": 6.36, "c": 8.262}, "sites": [["Rb", "1a", 0, 0, 0], ["Rb", "2d", "1/3", "2/3", 0.3254], ["K", "1b", 0, 0, 0.5], ["Cd", "2d", "1/3", "2/3", 0.7837], ["H", "2d", "1/3", "2/3", -0.0013], ["H", "6i", 0.1793, 0.8207, 0.6974]], "relaxed_in": "r²SCAN", "starting_structure": "a calculated one from the Alexandria database"}, "ground_state": {"method": "r²SCAN", "program": "dft", "energy_above_hull_meV_per_atom": 22, "band_gap_eV": 4.22, "magnetic_order": "none"}, "notes_on_the_results": {"notes": ["Spin–orbit coupling doesn't change the gap in r²SCAN on this structure, and so is taken not to change HSE06's."]}, "run_times": {"this_property": ["HSE06 single point with band energies (14 atoms, 18 k-points, bands at 2 k-points): 13 s on 16 vCPUs (Intel Xeon).", "r²SCAN+SOC single point with band energies (14 atoms, 36 k-points, with a search for the band edges over many further k-points): 11 s on 16 vCPUs (Intel Xeon).", "Together these used 6.4 vCPU-minutes.", "Of these, the runs added for a study of the band edges with spin–orbit coupling (methods run: r²SCAN+SOC) used 2.9 vCPU-minutes.", "A calculation may also rest on runs that weren't added for it."]}}